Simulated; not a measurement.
{"formula": "Na2UTeO7", "space_group": "Ama2", "property": "electronic permittivity and Born charges", "method": {"name": "HSE06 perturbation theory, with the ions held, on the structure from r²SCAN", "program": "dft", "known_error": "In our tests of HSE06 on 19 crystals without moments, the electronic permittivity was typically 2% from the measured one, and at worst 35% too low, but no tested crystal had Pa or a heavier actinide."}, "notes": ["The indices and the reflectance, at normal incidence, hold well below the gap and above the vibrations, and the polarisability is by Clausius and Mossotti's relation. A single permittivity is a mean over directions, and the single index and the reflectance follow from the mean electronic permittivity. The principal indices are listed lowest first, and the birefringence is their spread.", "Tensors have x along a and y in the plane of a and b, and a Born tensor is that of the atom at its site's listed position, with a row for each direction of the field. An element's sites are numbered in the structure's order.", "The structure's stability wasn't tested in HSE06.", "The values leave out spin–orbit coupling.", "The remaining notes are on the crystal's structure and ground state.", "Where empty 5f levels set the gap, that in r²SCAN can be far narrower than a hybrid functional's, and we haven't tested it against measurement.", "With spin–orbit coupling a gap in r²SCAN is usually too narrow, so it needn't be nearer the real one than the gap without."], "values": {"electronic_permittivity": 3.41, "refractive_index": 1.85, "principal_refractive_indices": [1.803, 1.858, 1.878], "birefringence": 0.075, "reflectance_below_the_gap": 0.088, "electronic_polarisability_Å3_per_formula_unit": 15.7, "electronic_permittivity_tensor": [[3.45, 0, 0], [0, 3.53, 0], [0, 0, 3.25]], "born_charges_e": [{"site": "Na1", "mean": 1.21, "tensor": [[1.03, 0.01, 0], [0.03, 1.31, 0], [0, 0, 1.29]]}, {"site": "Na2", "mean": 1.16, "tensor": [[1.22, 0, 0], [0, 0.93, -0.22], [0, -0.04, 1.33]]}, {"site": "U", "mean": 5.66, "tensor": [[5.53, 0, 0], [0, 5.99, 0.38], [0, 0.89, 5.47]]}, {"site": "Te", "mean": 5.7, "tensor": [[6.13, 0.79, 0], [0.02, 5.98, 0], [0, 0, 5.0]]}, {"site": "O1", "mean": -2.27, "tensor": [[-3.52, 0, 0], [0, -1.91, -0.47], [0, -0.51, -1.38]]}, {"site": "O2", "mean": -1.53, "tensor": [[-0.86, 0, 0], [0, -1.38, 0.85], [0, 0.87, -2.35]]}, {"site": "O3", "mean": -1.5, "tensor": [[-0.81, 0, 0], [0, -1.3, 0.69], [0, 0.89, -2.38]]}, {"site": "O4", "mean": -1.98, "tensor": [[-2.19, -0.85, 0.46], [-0.73, -2.13, 0.63], [0.41, 0.65, -1.61]]}, {"site": "O5", "mean": -2.25, "tensor": [[-2.17, 1.19, 0.79], [1.08, -2.69, -1.03], [0.69, -1.08, -1.88]]}]}, "structure": {"cell": {"a": 7.534, "b": 10.406, "c": 7.531}, "sites": [["Na", "4a", 0, 0, 0], ["Na", "4b", 0.25, 0.2305, 0.2621], ["U", "4b", 0.25, 0.2373, 0.75], ["Te", "4a", 0, 0, 0.5188], ["O", "4b", 0.25, 0.0532, 0.5262], ["O", "4b", 0.25, 0.1474, 0.964], ["O", "4b", 0.25, 0.3279, 0.5401], ["O", "8c", 0.0175, 0.371, 0.1955], ["O", "8c", 0.0457, 0.3786, 0.8363]], "relaxed_in": "r²SCAN", "starting_structure": "a calculated one from the Materials Project"}, "ground_state": {"method": "r²SCAN", "program": "dft", "energy_above_hull_meV_per_atom": 0, "magnetic_order": "none"}, "run_times": {"this_property": ["HSE06 single point (22 atoms, 16 k-points): 1.7 min on 16 vCPUs (Intel Xeon).", "HSE06 DFPT permittivity and Born charges with their ground state (22 atoms, 16 k-points): 11 min on 16 vCPUs (Intel Xeon).", "Together these used 3.5 vCPU-hours."]}}